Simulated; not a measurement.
{"formula": "Ti5VN6", "space_group": "C2/m", "property": "magnetic ground state among collinear orders", "method": {"name": "r²SCAN", "program": "dft", "known_error": "On metals of V to Ni other than oxides and halides in our tests, it told rightly whether a magnet has a net moment or is an antiferromagnet in 82 of 96, made strong magnets' net moments 14% too large on average, and gave moments to 13 of 22 that have no magnetic order. Its competing phases and elements may have used any of our builds. Put on one zero, their energies agreed within 0.13 meV per atom in nine of ten, but about one magnetic run in fifty ended in another state."}, "notes": ["The moments are spins alone, and a site's is that within a sphere whose radius is about 0.4 of its atom's shortest bond.", "A label such as Ti1 counts that element's sites, in the structure's order.", "Plain r²SCAN's moments in the antiferromagnetic metals that we tested were about right where the measured ones are large, but 1 to 2 μB too high where those are about 2 μB or less. Plain r²SCAN also gives moments, small or large, to many metals that have no magnetic order."], "caution": "Some of these results are doubtful; see the notes after them.", "structure": {"cell": {"a": 5.17, "b": 8.96, "c": 5.168, "beta": 109.41}, "sites": [["Ti", "2a", 0, 0, 0], ["Ti", "4g", 0, 0.337, 0], ["Ti", "4h", 0, 0.1652, 0.5], ["V", "2d", 0, 0.5, 0.5], ["N", "4i", 0.249, 0, 0.7494], ["N", "8j", 0.2491, 0.1676, 0.2488]], "relaxed_in": "r²SCAN", "starting_structure": "a calculated one from the Alexandria database"}, "values": {"magnetic_order": "antiferromagnetic", "kind_of_order_is_decided_in_this_method": true, "net_moment_μB_per_formula_unit": 0.0, "site_moments_μB": {"Ti1": [0.11, -0.11], "Ti2": [0.1, -0.1], "Ti3": [0.06, -0.06], "V": [1.35, -1.35]}, "list_of_orders": [{"order": "the ground state's order (spins opposed in 3/4 of the V–V pairs at 5.17 Å and none at 5.97 Å)", "energy_meV_per_magnetic_atom": -26}, {"order": "spins opposed in half of the V–V pairs at 5.17 Å and all at 5.97 Å", "energy_meV_per_magnetic_atom": -14.2}, {"order": "spins opposed in half of the V–V pairs at 5.17 Å and none at 5.97 Å", "energy_meV_per_magnetic_atom": -6.3}, {"order": "spins opposed in 3/4 of the V–V pairs at 5.17 Å and all at 5.97 Å", "energy_meV_per_magnetic_atom": -5.3}, {"order": "parallel spins", "energy_meV_per_magnetic_atom": 0}]}, "ground_state": {"method": "r²SCAN", "program": "dft", "energy_above_hull_meV_per_atom": 12}, "notes_on_the_results": {"notes": ["By their coarse meshes of k-points, the list's energies can be several meV off.", "Spins are opposed in 3/4 of the V–V pairs at 5.17 Å and in none at 5.97 Å. The spins form alternating (1 1 −1) layers, 3.8 Å apart.", "This is the lowest state found from seven collinear starts. The list's distances and energies, per V, are from rougher runs with fewer k-points, on the structure relaxed from parallel spins. With the two compared states relaxed and with the full k-points, this state lies 39 meV per V below parallel spins. The list leaves out further states, from +16.2 up."]}}